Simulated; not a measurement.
{"material": "amorphous Al₀.₈Hf₀.₂O₁.₆ on monolayer MoSe₂", "family": "amorphous insulators on monolayer channels", "design": {"channel": "MoSe2", "host": "Al", "guest": "Hf", "share": 0.2, "nitrogen": 0}, "what": "one periodic stack of amorphous Al₀.₈Hf₀.₂O₁.₆ and monolayer MoSe₂, with two interfaces", "formula": "Al44Hf11Mo12H8O92Se24", "method": "A stack is periodic, with one perfect trigonal prismatic sheet of 12 formula units between the two faces of a film of the insulator. The film was melted and quenched alone by the learned potential PET-MAD, with every mass set to 25 u, and four hydrogens on each face, which extra anions balance (two H₂O in an oxide). Restraints kept it within 21 Å, the anions apart, and each hydrogen on an anion near its face. That potential, with D3's dispersion, laid the sheet on the film and set the stack's height. Then r²SCAN+rVV10 relaxed its atoms for up to about eight steps at Γ, and r²SCAN at one other k-point lined up the sheet and the film's middle by the potentials at their atoms. The insulator's edges are medians over 6 cells of the glass alone, which PET-MAD quenched and r²SCAN relaxed. They are from PBE0 with 1/ε∞ of exact exchange, in one snapshot of PET-MAD's zero-point and 300 K vibrations. The sheet is cut from the 2H crystal, as r²SCAN+rVV10 relaxes that. Its edges are the free sheet's in HSE06, each moved as spin–orbit coupling moves r²SCAN's. The code is our DFT code, but for the crystal, the spin–orbit shifts and the glass's ε∞, which are VASP's.", "check_against_measurements": {"summary": "This method failed its check, against 20 barriers for holes by photoemission on MoS₂ and WS₂ of one or more layers. A change of insulator was 1.31 eV off (root mean square), where 0.5 was allowed and predicting no change gives 1.28. The values were 1.0 eV off, and the worst, one each of TiO₂ and ZnO, 2.5 eV. Three changes of channel on silica were 0.95 eV off, against 0.57. Six conduction edges by internal photoemission were from 0.4 eV too low to 1.4 eV too high. These figures are from before hydrogen was tethered to the anions in the melt. The channel's gap, which the barrier for electrons subtracts, is unchecked, as are the density, the permittivity and the bonds.", "properties": {}}, "caveats": ["The barriers rest on the dipoles of the film's faces, which the potential and the assumed amount of hydrogen set, and the standard errors leave that out. The potential feels no long-range field, and nothing keeps a film unpolarised. So a stack's barriers are for the film's middle, between faces whose own can differ by 2 eV. An insulator that is grown on a sheet may meet it quite differently, and its screening of the sheet's gap isn't included.", "A stack has a gap if r²SCAN gives it over 0.3 eV at its one k-point. The others are averaged in, and the mean is unsound if they are the majority.", "By our own rule, a cell is partly crystallised if its cations' strongest Bragg peak is over half a perfect crystal's. Glassy ones have 0.15 to 0.4 of it, and some lie between.", "The hybrid's gaps of these glasses can miss those of real films by about 2 eV either way. Silica's is 9.9 eV against a measured 8.9 (Afanas'ev and Stesmans, 2000).", "The quick quench leaves defects in some films, such as molecules of water, or silicon with under four anions."], "this_stack": {"electron_barrier_ev": 1.83, "hole_barrier_ev": 3.447, "r2scan_gap_at_one_k_point_ev": 1.992}, "mean_of_all_stacks": {"electron_barrier_ev": 2.006, "hole_barrier_ev": 3.273, "percent_with_a_gap": 100.0}, "partly_crystallised": false, "strongest_bragg_peak_of_the_cations": 0.22, "closest_pair_across_without_hydrogen": {"atoms": "Se–O", "angstrom": 2.94}, "hydrogens_on_no_anion": 0, "oxygens_with_two_or_more_hydrogens": 0, "quench_ps": 14.7, "structure_from_learned_potential": {"lattice_angstrom": [[11.46, 0.0, 0.0], [-5.73, 9.924, 0.0], [0.0, 0.0, 27.388]], "sites_fractional": [["Mo", 0.1815, 0.6897, 0.0542], ["Se", 0.8489, 0.358, 0.9951], ["Se", 0.8488, 0.3573, 0.1151], ["Mo", 0.3494, 0.0261, 0.0533], ["Se", 0.0149, 0.69, 0.9943], ["Se", 0.0162, 0.6917, 0.1149], ["Mo", 0.1815, 0.1907, 0.0539], ["Se", 0.8483, 0.859, 0.995], ["Se", 0.8486, 0.858, 0.1145], ["Mo", 0.348, 0.5238, 0.0544], ["Se", 0.0145, 0.1907, 0.9937], ["Se", 0.0164, 0.1913, 0.1151], ["Mo", 0.5165, 0.858, 0.0539], ["Se", 0.1813, 0.5233, 0.9938], ["Se", 0.1818, 0.5241, 0.1149], ["Mo", 0.5146, 0.3566, 0.0548], ["Se", 0.181, 0.0239, 0.9931], ["Se", 0.1834, 0.0252, 0.1137], ["Mo", 0.6814, 0.6904, 0.0546], ["Se", 0.349, 0.3576, 0.994], ["Se", 0.3473, 0.357, 0.1147], ["Mo", 0.8487, 0.0259, 0.0549], ["Se", 0.5158, 0.6903, 0.9939], ["Se", 0.5144, 0.6909, 0.1147], ["Mo", 0.6812, 0.1903, 0.0547], ["Se", 0.3485, 0.8568, 0.9936], ["Se", 0.3491, 0.8594, 0.1131], ["Mo", 0.8483, 0.5241, 0.055], ["Se", 0.5168, 0.1924, 0.9934], ["Se", 0.5141, 0.19, 0.1149], ["Mo", 0.0158, 0.8581, 0.0542], ["Se", 0.6814, 0.5229, 0.9948], ["Se", 0.6812, 0.5239, 0.1153], ["Mo", 0.0159, 0.357, 0.0547], ["Se", 0.6827, 0.0253, 0.9938], ["Se", 0.6807, 0.0237, 0.1151], ["O", 0.8129, 0.3204, 0.8765], ["Al", 0.2225, 0.9525, 0.7291], ["Al", 0.0954, 0.7937, 0.4274], ["Al", 0.6808, 0.1772, 0.8359], ["Al", 0.8738, 0.3808, 0.4183], ["Al", 0.6855, 0.5159, 0.7834], ["Hf", 0.1158, 0.471, 0.7222], ["Al", 0.4502, 0.0663, 0.2978], ["O", 0.4205, 0.2934, 0.6615], ["Al", 0.6053, 0.6356, 0.6484], ["O", 0.289, 0.7074, 0.2172], ["O", 0.1532, 0.7211, 0.4712], ["Hf", 0.7003, 0.0204, 0.4294], ["Al", 0.6175, 0.9109, 0.7067], ["O", 0.9046, 0.4545, 0.6029], ["O", 0.9816, 0.0466, 0.4127], ["O", 0.4507, 0.4354, 0.4813], ["Hf", 0.1609, 0.201, 0.753], ["O", 0.3035, 0.5226, 0.7353], ["O", 0.3772, 0.7904, 0.5146], ["O", 0.9164, 0.6349, 0.5423], ["O", 0.9392, 0.7729, 0.4564], ["O", 0.9828, 0.7393, 0.6386], ["O", 0.0879, 0.1046, 0.8249], ["Al", 0.7682, 0.3519, 0.3143], ["Al", 0.7138, 0.0368, 0.5972], ["Al", 0.0159, 0.237, 0.6344], ["O", 0.2613, 0.927, 0.6686], ["O", 0.705, 0.6293, 0.5083], ["O", 0.4513, 0.8936, 0.7162], ["O", 0.6349, 0.156, 0.452], ["Al", 0.3207, 0.7423, 0.4513], ["O", 0.6227, 0.2556, 0.6527], ["O", 0.4044, 0.0518, 0.5036], ["O", 0.1497, 0.5836, 0.5595], ["O", 0.2346, 0.7933, 0.3871], ["O", 0.3582, 0.7611, 0.6197], ["Hf", 0.5339, 0.5183, 0.5475], ["O", 0.2287, 0.1707, 0.5038], ["O", 0.1807, 0.831, 0.5622], ["Al", 0.3192, 0.114, 0.4673], ["Al", 0.8751, 0.9443, 0.3572], ["Al", 0.5929, 0.1532, 0.5145], ["O", 0.8199, 0.64, 0.7485], ["O", 0.1193, 0.3395, 0.3607], ["O", 0.6111, 0.762, 0.6835], ["Al", 0.9129, 0.6667, 0.8619], ["O", 0.8671, 0.4765, 0.4645], ["O", 0.7421, 0.9109, 0.4707], ["O", 0.9767, 0.9666, 0.52], ["O", 0.7586, 0.0026, 0.3655], ["O", 0.1825, 0.5917, 0.3119], ["Al", 0.8041, 0.6384, 0.3714], ["O", 0.579, 0.8126, 0.7692], ["O", 0.3027, 0.4587, 0.5454], ["O", 0.115, 0.7856, 0.7453], ["O", 0.6498, 0.0565, 0.5416], ["Al", 0.4645, 0.2181, 0.7866], ["Al", 0.0521, 0.4221, 0.3261], ["O", 0.174, 0.9743, 0.4404], ["O", 0.0206, 0.5405, 0.7679], ["O", 0.4135, 0.4486, 0.3813], ["O", 0.4263, 0.0118, 0.5979], ["O", 0.6939, 0.5312, 0.4175], ["Al", 0.1444, 0.8822, 0.6195], ["O", 0.2939, 0.7888, 0.8084], ["Hf", 0.9568, 0.6417, 0.7086], ["O", 0.5489, 0.2144, 0.8378], ["O", 0.3717, 0.0454, 0.7633], ["Al", 0.4281, 0.9216, 0.7795], ["O", 0.6166, 0.2113, 0.2806], ["O", 0.6055, 0.9815, 0.6478], ["O", 0.1047, 0.2195, 0.5839], ["Hf", 0.3607, 0.6536, 0.567], ["O", 0.998, 0.4891, 0.3747], ["O", 0.4539, 0.2457, 0.4297], ["O", 0.7789, 0.9287, 0.588], ["O", 0.4054, 0.8871, 0.3033], ["Hf", 0.5057, 0.6246, 0.7471], ["O", 0.1384, 0.4171, 0.6384], ["O", 0.4832, 0.8807, 0.4203], ["O", 0.3993, 0.3186, 0.5722], ["O", 0.5653, 0.5579, 0.7993], ["O", 0.1776, 0.3252, 0.4468], ["Al", 0.4198, 0.9126, 0.6536], ["Al", 0.7162, 0.9558, 0.7997], ["O", 0.6018, 0.3531, 0.7518], ["Hf", 0.4693, 0.2027, 0.6046], ["O", 0.4424, 0.548, 0.6185], ["O", 0.5518, 0.7043, 0.5446], ["Al", 0.2765, 0.3455, 0.498], ["Al", 0.0836, 0.6754, 0.5304], ["O", 0.1349, 0.2251, 0.6785], ["Al", 0.8641, 0.2207, 0.7475], ["O", 0.7869, 0.5186, 0.8317], ["Al", 0.6009, 0.3873, 0.6893], ["Al", 0.9931, 0.93, 0.8013], ["O", 0.0379, 0.9015, 0.2142], ["O", 0.8426, 0.701, 0.9111], ["O", 0.0115, 0.9945, 0.3168], ["Al", 0.2621, 0.7398, 0.2746], ["O", 0.9842, 0.7065, 0.3763], ["O", 0.8493, 0.196, 0.6189], ["Al", 0.353, 0.9142, 0.5453], ["O", 0.0411, 0.2879, 0.7618], ["Al", 0.4037, 0.8967, 0.3688], ["O", 0.7647, 0.0478, 0.7378], ["O", 0.8875, 0.2307, 0.4271], ["Al", 0.5691, 0.2052, 0.4043], ["O", 0.7859, 0.49, 0.6682], ["O", 0.7849, 0.0862, 0.8479], ["Al", 0.8504, 0.5863, 0.6054], ["Hf", 0.1158, 0.94, 0.2782], ["O", 0.0997, 0.0027, 0.7439], ["O", 0.295, 0.5963, 0.4262], ["O", 0.0292, 0.8117, 0.8287], ["O", 0.8336, 0.9, 0.8029], ["Hf", 0.7589, 0.8279, 0.5295], ["Hf", 0.2929, 0.3469, 0.6257], ["Al", 0.01, 0.9524, 0.4581], ["O", 0.3126, 0.0665, 0.2749], ["Al", 0.8266, 0.5992, 0.4804], ["Al", 0.2722, 0.4524, 0.3988], ["O", 0.9088, 0.3279, 0.6958], ["O", 0.3379, 0.2638, 0.7765], ["Al", 0.0954, 0.6618, 0.3489], ["O", 0.4729, 0.0754, 0.3624], ["Al", 0.0328, 0.2233, 0.4112], ["O", 0.5757, 0.5298, 0.6981], ["Al", 0.1132, 0.0882, 0.5549], ["O", 0.6011, 0.2828, 0.5502], ["O", 0.7877, 0.7723, 0.3566], ["O", 0.8051, 0.2901, 0.79], ["O", 0.5847, 0.0123, 0.8081], ["O", 0.1877, 0.0446, 0.6003], ["Al", 0.8032, 0.3255, 0.6463], ["Al", 0.0763, 0.5208, 0.6161], ["Al", 0.8929, 0.444, 0.8252], ["O", 0.9069, 0.3532, 0.2909], ["O", 0.1292, 0.7728, 0.2936], ["O", 0.0241, 0.5986, 0.8557], ["O", 0.0965, 0.5953, 0.6739], ["Al", 0.5156, 0.4344, 0.4231], ["O", 0.6946, 0.5994, 0.6027], ["O", 0.7699, 0.5143, 0.3167], ["O", 0.7243, 0.3112, 0.3758], ["Al", 0.1232, 0.7185, 0.8059], ["H", 0.7751, 0.5607, 0.2867], ["H", 0.3305, 0.7708, 0.1911], ["H", 0.6441, 0.211, 0.2472], ["H", 0.9765, 0.9136, 0.1939], ["H", 0.8742, 0.1223, 0.8608], ["H", 0.168, 0.13, 0.8438], ["H", 0.7832, 0.3533, 0.9033], ["H", 0.7549, 0.6888, 0.9045]]}, "structure_after_r2scan": {"lattice_angstrom": [[11.46, 0.0, 0.0], [-5.73, 9.924, 0.0], [0.0, 0.0, 27.388]], "sites_fractional": [["Mo", 0.1858, 0.7267, 0.0532], ["Se", 0.8522, 0.3959, 0.9934], ["Se", 0.853, 0.3947, 0.1138], ["Mo", 0.353, 0.062, 0.0529], ["Se", 0.0202, 0.7274, 0.9927], ["Se", 0.0203, 0.7279, 0.114], ["Mo", 0.1856, 0.2277, 0.0528], ["Se", 0.8525, 0.8947, 0.9928], ["Se", 0.8533, 0.8949, 0.1136], ["Mo", 0.3523, 0.5611, 0.053], ["Se", 0.0187, 0.2275, 0.992], ["Se", 0.0198, 0.2283, 0.1137], ["Mo", 0.5202, 0.8947, 0.0529], ["Se", 0.186, 0.5609, 0.992], ["Se", 0.1852, 0.5595, 0.1136], ["Mo", 0.5186, 0.3937, 0.054], ["Se", 0.186, 0.061, 0.992], ["Se", 0.1867, 0.0621, 0.1133], ["Mo", 0.6854, 0.7274, 0.0535], ["Se", 0.3534, 0.3946, 0.9925], ["Se", 0.3511, 0.3941, 0.114], ["Mo", 0.8528, 0.062, 0.0532], ["Se", 0.5197, 0.7277, 0.9923], ["Se", 0.5185, 0.7277, 0.1138], ["Mo", 0.6852, 0.2275, 0.0534], ["Se", 0.3526, 0.8942, 0.9923], ["Se", 0.3533, 0.8953, 0.113], ["Mo", 0.8527, 0.5624, 0.0536], ["Se", 0.5195, 0.2287, 0.9924], ["Se", 0.5188, 0.2268, 0.1144], ["Mo", 0.0201, 0.8943, 0.053], ["Se", 0.6839, 0.5593, 0.9935], ["Se", 0.6857, 0.5613, 0.1145], ["Mo", 0.0197, 0.3944, 0.0529], ["Se", 0.6863, 0.0618, 0.9923], ["Se", 0.6859, 0.0611, 0.1139], ["O", 0.8154, 0.311, 0.8771], ["Al", 0.2233, 0.9446, 0.7292], ["Al", 0.0937, 0.7844, 0.4282], ["Al", 0.6807, 0.1689, 0.8365], ["Al", 0.8738, 0.3718, 0.4185], ["Al", 0.6842, 0.5054, 0.7839], ["Hf", 0.1148, 0.4619, 0.7224], ["Al", 0.4469, 0.0588, 0.2989], ["O", 0.4166, 0.2826, 0.6627], ["Al", 0.6053, 0.6281, 0.6487], ["O", 0.2847, 0.7169, 0.2154], ["O", 0.1516, 0.7111, 0.4718], ["Hf", 0.6995, 0.0101, 0.4324], ["Al", 0.6177, 0.9025, 0.7068], ["O", 0.9026, 0.4448, 0.6029], ["O", 0.9815, 0.0384, 0.4137], ["O", 0.4488, 0.4257, 0.4816], ["Hf", 0.1609, 0.1929, 0.7535], ["O", 0.3025, 0.5074, 0.7336], ["O", 0.3766, 0.7803, 0.5144], ["O", 0.9159, 0.627, 0.5428], ["O", 0.9376, 0.7641, 0.4576], ["O", 0.9848, 0.7329, 0.6388], ["O", 0.0851, 0.0953, 0.8243], ["Al", 0.7666, 0.342, 0.3142], ["Al", 0.7152, 0.0278, 0.597], ["Al", 0.0152, 0.2247, 0.6343], ["O", 0.2659, 0.923, 0.6684], ["O", 0.7021, 0.615, 0.5081], ["O", 0.4514, 0.8845, 0.7161], ["O", 0.635, 0.1479, 0.4529], ["Al", 0.3188, 0.7326, 0.4512], ["O", 0.6181, 0.245, 0.6523], ["O", 0.4021, 0.0388, 0.5025], ["O", 0.1482, 0.5727, 0.5599], ["O", 0.2343, 0.784, 0.388], ["O", 0.3565, 0.7492, 0.6205], ["Hf", 0.5323, 0.5078, 0.5479], ["O", 0.2305, 0.1627, 0.5036], ["O", 0.1796, 0.8197, 0.5627], ["Al", 0.3187, 0.1041, 0.4668], ["Al", 0.8722, 0.9347, 0.3585], ["Al", 0.591, 0.1421, 0.5155], ["O", 0.8185, 0.6286, 0.7488], ["O", 0.1191, 0.3309, 0.3608], ["O", 0.6131, 0.7538, 0.6845], ["Al", 0.9121, 0.6611, 0.8615], ["O", 0.8667, 0.4678, 0.4646], ["O", 0.7476, 0.9012, 0.4718], ["O", 0.9803, 0.9565, 0.5218], ["O", 0.755, 0.9916, 0.3683], ["O", 0.1797, 0.5848, 0.3107], ["Al", 0.8026, 0.6279, 0.3715], ["O", 0.5763, 0.8032, 0.7698], ["O", 0.3009, 0.4503, 0.5455], ["O", 0.1158, 0.7769, 0.744], ["O", 0.6547, 0.0483, 0.5404], ["Al", 0.4643, 0.2081, 0.787], ["Al", 0.052, 0.4139, 0.326], ["O", 0.1719, 0.9646, 0.4407], ["O", 0.0206, 0.5327, 0.7684], ["O", 0.4106, 0.4358, 0.3816], ["O", 0.4289, 0.9999, 0.5966], ["O", 0.6916, 0.5207, 0.4171], ["Al", 0.1471, 0.8741, 0.6199], ["O", 0.2929, 0.7792, 0.8084], ["Hf", 0.9559, 0.6314, 0.709], ["O", 0.5494, 0.2068, 0.8384], ["O", 0.3717, 0.0355, 0.7637], ["Al", 0.4278, 0.9111, 0.7795], ["O", 0.6114, 0.2059, 0.2812], ["O", 0.6061, 0.9708, 0.6474], ["O", 0.1056, 0.2081, 0.5844], ["Hf", 0.3607, 0.6445, 0.5673], ["O", 0.9989, 0.4805, 0.3751], ["O", 0.4534, 0.2363, 0.43], ["O", 0.7786, 0.9177, 0.5885], ["O", 0.4025, 0.8796, 0.304], ["Hf", 0.5054, 0.6157, 0.747], ["O", 0.1359, 0.4053, 0.6386], ["O", 0.4824, 0.872, 0.4212], ["O", 0.3972, 0.311, 0.5736], ["O", 0.5639, 0.5481, 0.799], ["O", 0.176, 0.3166, 0.4474], ["Al", 0.4214, 0.9027, 0.6534], ["Al", 0.7149, 0.947, 0.7998], ["O", 0.6009, 0.3434, 0.7518], ["Hf", 0.4586, 0.187, 0.6054], ["O", 0.4427, 0.541, 0.6186], ["O", 0.5517, 0.695, 0.5438], ["Al", 0.2751, 0.3365, 0.4986], ["Al", 0.082, 0.6643, 0.5309], ["O", 0.1316, 0.212, 0.6786], ["Al", 0.8622, 0.2132, 0.7476], ["O", 0.7854, 0.5102, 0.8326], ["Al", 0.5974, 0.3766, 0.6892], ["Al", 0.9919, 0.921, 0.8003], ["O", 0.0397, 0.8993, 0.2142], ["O", 0.8464, 0.71, 0.9084], ["O", 0.0084, 0.9875, 0.3178], ["Al", 0.2575, 0.7357, 0.2745], ["O", 0.982, 0.6952, 0.378], ["O", 0.8496, 0.1864, 0.6195], ["Al", 0.3504, 0.9027, 0.5447], ["O", 0.0393, 0.279, 0.7613], ["Al", 0.4038, 0.8887, 0.3694], ["O", 0.7635, 0.0401, 0.7378], ["O", 0.8874, 0.2224, 0.4276], ["Al", 0.5705, 0.1972, 0.405], ["O", 0.7829, 0.4812, 0.6675], ["O", 0.7824, 0.0755, 0.8487], ["Al", 0.8503, 0.5789, 0.606], ["Hf", 0.1128, 0.9342, 0.2789], ["O", 0.1002, 0.9949, 0.7435], ["O", 0.2949, 0.5875, 0.4256], ["O", 0.0297, 0.8037, 0.8271], ["O", 0.8327, 0.8918, 0.8015], ["Hf", 0.7596, 0.8149, 0.531], ["Hf", 0.2929, 0.3403, 0.6273], ["Al", 0.0081, 0.9435, 0.4594], ["O", 0.3087, 0.059, 0.277], ["Al", 0.8266, 0.59, 0.4811], ["Al", 0.2711, 0.4424, 0.3992], ["O", 0.9049, 0.3217, 0.6964], ["O", 0.3374, 0.2533, 0.7764], ["Al", 0.094, 0.6532, 0.3496], ["O", 0.4733, 0.0674, 0.3632], ["Al", 0.032, 0.2145, 0.4115], ["O", 0.5728, 0.5194, 0.6977], ["Al", 0.1186, 0.0803, 0.5552], ["O", 0.5914, 0.2682, 0.5507], ["O", 0.7872, 0.7627, 0.3571], ["O", 0.8048, 0.2827, 0.7908], ["O", 0.584, 0.0047, 0.8079], ["O", 0.2016, 0.0402, 0.599], ["Al", 0.7998, 0.3174, 0.6467], ["Al", 0.0737, 0.5089, 0.6162], ["Al", 0.8921, 0.4358, 0.8267], ["O", 0.9053, 0.3415, 0.292], ["O", 0.1247, 0.7666, 0.2953], ["O", 0.0226, 0.5918, 0.8562], ["O", 0.0942, 0.5842, 0.6737], ["Al", 0.514, 0.4243, 0.4234], ["O", 0.6961, 0.5951, 0.6025], ["O", 0.7716, 0.5061, 0.3166], ["O", 0.7247, 0.3028, 0.376], ["Al", 0.1221, 0.7098, 0.8058], ["H", 0.7755, 0.5514, 0.2865], ["H", 0.326, 0.7871, 0.1915], ["H", 0.626, 0.215, 0.2463], ["H", 0.9736, 0.9045, 0.1942], ["H", 0.8718, 0.1141, 0.8618], ["H", 0.1586, 0.1223, 0.8469], ["H", 0.794, 0.3417, 0.9066], ["H", 0.7576, 0.6957, 0.9021]]}, "definitions": "The barrier for holes is the channel's valence edge less the insulator's, and that for electrons is the insulator's conduction edge less the channel's. By our own rule, the glass's valence edge passes over one filled level for every 20 anions, which in oxides usually puts it 0.2 to 0.7 eV under the highest, and with nitrogen can put it further. Its conduction edge passes over up to as many empty levels that are spread over fewer than ten atoms.", "run_times": ["r²SCAN and HSE06 on the channel in our DFT code, 2 runs (3 to 12 atoms): 10 to 58 s each on 16 vCPUs (AMD EPYC).", "melt, quench and vibrations of the glass with PET-MAD, 6 runs (117 atoms): 940 to 1,363 s each on 4 vCPUs (Intel Xeon).", "r²SCAN relaxation of the glass in our DFT code, 6 runs (117 atoms): 84 to 136 s each on 16 vCPUs (AMD EPYC).", "levels of the glass in our DFT code, once with HSE06 and twice with dielectric-dependent PBE0, 6 runs (117 atoms): 218 to 411 s each on 16 vCPUs (AMD EPYC).", "melt and quench of the film with PET-MAD, 16 runs (155 atoms): 2,540 to 5,944 s each on 4 vCPUs (AMD EPYC).", "relaxation of the sheet on the film with PET-MAD and D3, 16 runs (191 atoms): 430 to 1,486 s each on 4 vCPUs (AMD EPYC, Intel Xeon).", "r²SCAN+rVV10 relaxation of the stack in our DFT code, 16 runs (191 atoms): 97 to 291 s each on 16 vCPUs (AMD EPYC)."]}